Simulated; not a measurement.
{"formula": "BiCu3Se3", "space_group": "R-3", "property": "refractive index and optical absorption", "method": {"name": "r²SCAN by independent particles, moved to HSE06's gap, without excitons, local fields, phonons or spin–orbit coupling", "program": "dft", "known_error": "In our test on PbTe, whose gap spin–orbit coupling nearly closes, this method falsely made it a solar cell of 28% efficiency."}, "notes": ["If p, d or f levels of Bi form a band edge, spin–orbit coupling mixes them, which can brighten a weak or forbidden transition, though not one that parity forbids.", "The onsets share the error of HSE06's gap. In our tests on 56 compounds of Tl, Pb or Bi, HSE06 without spin–orbit coupling missed the measured gap by 0.5 eV on average, and was usually too wide.", "Coordinates of k are in the reciprocal axes of the conventional cell.", "The remaining notes are on the crystal's structure and ground state.", "The ground state's two gaps alone don't show whether spin–orbit coupling has inverted the bands.", "r²SCAN puts Cu's and Ag's filled d levels too high, so such a compound's gap is typically 0.6 to 1.1 eV too narrow, and can close.", "With spin–orbit coupling a gap in r²SCAN is usually too narrow, unless the bands are inverted, so it needn't be nearer the real one than the gap without."], "caution": "Some of these results are doubtful; see the notes after them.", "structure": {"cell": {"a": 7.018, "c": 20.697}, "sites": [["Bi", "6c", 0, 0, 0.1538], ["Cu", "18f", 0.0098, 0.2996, 0.9612], ["Se", "18f", 0.0052, 0.3554, 0.0803]], "relaxed_in": "r²SCAN", "starting_structure": "a calculated one from the Alexandria database"}, "values": {"refractive_index_at_long_wavelengths": 4.1, "electronic_permittivity": 16.8, "refractive_index_at_589_nm": 4.89, "refractive_index_at_589_nm_by_polarisation": {"across c": 4.77, "along c": 5.24}, "birefringence_at_long_wavelengths": 0.143, "birefringence_at_589_nm": 0.47, "abbe_number": null, "onset_of_direct_absorption_at_1_per_μm_eV": 1.42, "onset_above_band_gap_eV": 0.12, "onset_of_direct_absorption_at_10_per_μm_eV": 1.58, "direct_absorption_at_589_nm_per_μm": 62, "efficiency_of_an_ideal_solar_cell_0.5_μm_thick_by_direct_absorption_percent": 30.0}, "ground_state": {"method": "r²SCAN", "program": "dft", "energy_above_hull_meV_per_atom": 67, "magnetic_order": "none"}, "notes_on_the_results": {"notes": ["Spin–orbit coupling takes much of HSE06's gap, so this spectrum, which lacks it, may be far from the real one.", "Every transition is moved up by 0.48 eV, which makes the least direct gap 1.37 eV, as in HSE06. The band gap in HSE06 is 1.30 eV, and without phonons nothing is absorbed between the two.", "The transition across r²SCAN's least direct gap, at a point near k = (0, 0, 0.84), is weak: its Kane energy 2|p|²/m is 0.18 eV, as a mean over polarisations (0.00 across c and 0.55 along c). The first transition at that point whose mean Kane energy is 1 eV or more lies 0.09 eV higher.", "The polarisations' onsets lie close together: their spread, from where one reaches 1 per μm to where all do, is 0.01 eV.", "Up to 8 eV, the mean ε₂, smoothed by 0.1 eV, has peaks of 27 at 2.1 eV and 9.8 at 5.4 eV.", "Light of 589 nm lies above the direct gap, so the index there is the real part of a complex one, which we haven't tested and which can change fast with the wavelength. The mean index doesn't rise from 656 nm to 486, where it is 5.51 and 3.71, so it has no Abbe number.", "Sunlight (AM1.5G) offers 35.8 mA/cm² above the band gap of 1.30 eV, of which a film 500 nm thick on a mirror, with no reflection at its front, absorbs 32.5 by direct transitions. With only the radiative loss of a perfect absorber with that gap, a film's efficiency would be 30.0%.", "Spin–orbit coupling, which is left out, narrows the least direct gap by 0.68 eV, and may move the onsets by as much. A solar cell's efficiency could be far from this one.", "The remaining notes are on the crystal's structure and ground state.", "Another structure of this formula, one built by analogy in space group P2_12_12_1, lies 17 meV per atom below the crystal."]}, "run_times": {"this_property": ["HSE06 single point with band energies (14 atoms, 4×4×4 k-mesh, bands at 3 k-points): 50 s on 16 vCPUs (AMD EPYC).", "HSE06 single point (14 atoms, 4×4×4 k-mesh): 35 s on 16 vCPUs (AMD EPYC).", "r²SCAN single point with independent-particle optics (14 atoms, 100 k-points, 177 bands, k·p interpolation between the k-points): 68 s on 4 vCPUs (AMD EPYC).", "r²SCAN single point with independent-particle optics (14 atoms, 100 k-points, 1 k-point for the optics, 21 empty bands): 24 s on 4 vCPUs (AMD EPYC).", "Together these used 29 vCPU-minutes."]}}